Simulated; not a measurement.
{"formula": "BaPdF5", "space_group": "C2/c", "property": "magnetic ground state among collinear orders", "method": {"name": "r²SCAN", "program": "dft", "known_error": "On insulators without a U in our tests, it told rightly whether a magnet has a net moment or is an antiferromagnet in 124 of 135, missed measured ordered moments by 0.4 μB on average, and gave an order to 9 of 22 that really have none. Its competing phases and elements may have used one too. Put on one zero, their energies agreed within 0.13 meV per atom in nine of ten, but about one magnetic run in fifty ended in another state."}, "notes": ["The moments are spins alone, and a site's is that within a sphere whose radius is about 0.4 of its atom's shortest bond."], "caution": "Some of these results are doubtful; see the notes after them.", "structure": {"cell": {"a": 8.853, "b": 5.747, "c": 8.896, "beta": 114.31}, "sites": [["Ba", "4e", 0, 0.4901, 0.25], ["Pd", "4a", 0, 0, 0], ["F", "4e", 0, 0.9824, 0.25], ["F", "8f", 0.1242, 0.2919, 0.5508], ["F", "8f", 0.1924, 0.194, 0.1148]], "relaxed_in": "r²SCAN", "starting_structure": "a calculated one from the Alexandria database"}, "values": {"magnetic_order": "antiferromagnetic", "kind_of_order_is_decided_in_this_method": true, "net_moment_μB_per_formula_unit": 0.0, "site_moments_μB": {"Pd": [0.45, -0.45]}, "list_of_orders": [{"order": "the ground state's order (spins opposed in all of the Pd–Pd pairs at 4.42 Å and none at 5.28 Å)", "energy_meV_per_magnetic_atom": -66}, {"order": "spins opposed in all of the Pd–Pd pairs at 4.42 Å and half at 5.28 Å", "energy_meV_per_magnetic_atom": -66}, {"order": "spins opposed in all of the Pd–Pd pairs at 4.42 Å and all at 5.28 Å", "energy_meV_per_magnetic_atom": -66}, {"order": "no moments", "energy_meV_per_magnetic_atom": 0}]}, "ground_state": {"method": "r²SCAN", "program": "dft", "energy_above_hull_meV_per_atom": 15}, "notes_on_the_results": {"notes": ["By their coarse meshes of k-points, the list's energies can be several meV off.", "In a separate calculation of its elastic constants at 0 K, a strain lowered the structure's energy, so it came out mechanically unstable. These values are for it undistorted.", "Another structure of this formula, one built by analogy with a form of HgPdF₅, in space group P-1, lies 13 meV per atom below the crystal.", "Spins are opposed in all of the Pd–Pd pairs at 4.45 Å and in none at 5.28 Å. The spins form alternating (001) layers, 4.1 Å apart. The pairs that F bridges at over 140° are Pd–F–Pd at 4.45 Å (175°), all opposed.", "This is the lowest state found from 13 collinear starts. The list's distances and energies, per Pd, are from rougher runs with fewer k-points, on the structure relaxed from parallel spins. With the two compared states relaxed and with the full k-points, this state lies 68 meV per Pd below the state without moments. In the list, the state at 0 is a metal.", "Without a U, the gap in r²SCAN of a compound with moments on an open d shell can be several times too narrow."]}}